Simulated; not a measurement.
{"formula": "V2O3", "space_group": "Iba2", "property": "relaxed structure and formation energy", "method": {"name": "r²SCAN+U (U = 1 eV on V)", "program": "dft", "known_error": "On oxides and halides with a U in our tests, it missed measured formation enthalpies by 0.03 eV per atom and volumes by 1% on average. Its competing phases and elements may have used one too. Put on one zero, their energies agreed within 0.13 meV per atom in nine of ten, but about one magnetic run in fifty ended in another state."}, "notes": ["A learned potential took the relaxation's first steps, and DFT finished it. No distortion of lower symmetry was looked for, except any that an order of spins or orbitals brings, so the crystal may be unstable against one.", "The hull is built from a list of measured and predicted phases of these elements, in the same method. Most of those were relaxed by a learned potential and then loosely by DFT, which in a few left the potential's cell as it was.", "The energies of the metals with a U, and of O₂, F₂ and Cl₂, each have a shift that is fitted to measured formation enthalpies.", "A label such as V1 counts that element's sites, in the structure's order.", "The crystal's structure is within 0.1 Å of space group Ibca.", "The formation energy is relative to V's fitted energy and O₂'s fitted energy.", "In our tests on oxides, the gap in r²SCAN with a U missed measured ones by 0.5 eV on average, and was about as often too wide as too narrow.", "r²SCAN+U can choose the wrong magnetic order, or give one to a crystal that really has none.", "With a U, an order of the d orbitals can distort a crystal far more than it really does."], "caution": "Some of these results are doubtful; see the notes after them.", "structure": {"cell": {"a": 9.404, "b": 9.488, "c": 9.328}, "sites": [["V", "4a", 0, 0, 0], ["V", "4b", 0, 0.5, 0.0611], ["V", "8c", 0.0017, 0.2492, 0.2802], ["V", "8c", 0.2168, 0.2499, 0.0297], ["V", "8c", 0.2489, 0.4688, 0.7807], ["O", "8c", 0.0931, 0.3915, 0.9057], ["O", "8c", 0.0944, 0.1076, 0.154], ["O", "8c", 0.1318, 0.3501, 0.6345], ["O", "8c", 0.1328, 0.1482, 0.4271], ["O", "8c", 0.1401, 0.1211, 0.8761], ["O", "8c", 0.1408, 0.3791, 0.1835]], "relaxed_in": "r²SCAN+U (U = 1 eV on V)", "before_relaxation": {"source": "a calculated one from the Materials Project", "space_group": "Ia-3", "cell": {"a": 9.574}, "sites": [["V", "8a", 0, 0, 0], ["V", "24d", 0.282, 0, 0.25], ["O", "48e", 0.0944, 0.1398, 0.6314]]}}, "values": {"formation_energy_eV_per_atom": -2.516, "energy_above_hull_meV_per_atom": 0, "band_gap_eV": 0.92, "gap_is_direct": false, "least_direct_gap_eV": 0.93, "density_g_per_cm3": 4.78, "volume_Å3_per_atom": 10.4, "magnetic_order": "antiferromagnetic", "kind_of_order_is_decided_in_this_method": false, "net_moment_μB_per_formula_unit": 0.0, "dimensions_of_bonding": 3, "is_polar": false, "nearest_neighbours_Å": {"V–O": 1.96}, "neighbours": {"V1, V2, V3, V4 and V5": "6 O at 1.96 to 2.12 Å", "O1, O2, O3, O4, O5 and O6": "4 V at 1.96 to 2.12 Å"}, "shortest_distances_of_other_pairs_Å": {"V–V": 3.09}, "lowest_mixture_of_other_formulas": [{"formula": "V3O5", "space_group": "P-1", "share_of_atoms": 0.533, "formation_energy_eV_per_atom": -2.519, "structure_is_from": "the Materials Project"}, {"formula": "V3O4", "space_group": "I4_1md", "share_of_atoms": 0.467, "formation_energy_eV_per_atom": -2.413, "structure_is_by_analogy": true}], "energy_above_that_mixture_meV_per_atom": -46}, "measured": ["Measured on V2O3 (phase not stated): band gap 0.66 eV (low-temperature insulating phase).", "Measured on V2O3 (monoclinic, antiferromagnetic insulator, C2/c): band gap 0.75 eV (single crystal, optical conductivity).", "Measured on V2O3 (C2/c): band gap 0.6 eV (at an unstated temperature).", "Measured on V2O3 (corundum type, R-3c): density 4.95 g/cm³.", "Measured on V2O3 (R-3c): density 4.87 g/cm³ (293 K).", "Measured on V2O3 (rhombohedral, R-3c): density 4.843 g/cm³ (298 K).", "Measured on V2O3 (R-3c): formation enthalpy -2.5276 eV/atom (298 K).", "Measured on V2O3 (R-3c): formation enthalpy -1219 kJ/mol, or -2.527 eV/atom (298 K).", "Measured on V2O3 (R-3c): formation enthalpy -296 kcal/mol (298 K).", "Measured on V2O3 (R-3c): volume 9.91 Å³/atom (diffraction).", "Measured on V2O3 (R-3c): volume 9.88 Å³/atom (diffraction)."], "notes_on_the_results": {"notes": ["The crystal's relaxation began in space group Ia-3 with 40 atoms in the primitive cell, and didn't keep that symmetry.", "Through its 6 O, each V shares edges with 6 V, and corners with 6 V (V–O–V 121 to 129°).", "Another structure of this formula, a measured one (COD 1532125) in space group C2/c, lies 1 meV per atom below the crystal, which counts as a tie, and its volume is about 2% smaller.", "The magnetic order is undecided, since the lowest states are too close to rank with confidence.", "Occupations of the d shells' natural orbitals, out of 1 for each spin, with U = 1 eV on V: V3, majority 0.99, 0.97, 0.28, 0.22, 0.16 and minority 0.23, 0.20, 0.10, 0.07, 0.06; V4, majority 0.99, 0.97, 0.24, 0.23, 0.16 and minority 0.21, 0.20, 0.12, 0.08, 0.07; V5, majority 0.98 × 2, 0.24, 0.23, 0.15 and minority 0.21, 0.20, 0.11, 0.08, 0.07; V1, majority 0.98, 0.97, 0.24 × 2, 0.15 and minority 0.21, 0.20, 0.12, 0.08, 0.07. Other sites are left out.", "The electrons with a U may settle in several states, and this is the lowest that a search found in this cell. The orbitals with a U have less symmetry than the starting structure, and the atoms were free to follow.", "The band gap is indirect, from a point near k = (0.3, 0.69, 0) to the zone-boundary point k = (0, 1, 0). At their nearest, the two edges' k-points lie 0.28 Å⁻¹ apart. The least direct gap lies at the zone-boundary point k = (0, 1, 0). Here k is in the reciprocal axes of the conventional cell."]}, "run_times": {"relaxation_and_ground_state": ["The learned potential PET-OMat, first guess at the structure, which DFT may not use (40 atoms): 20 s on 4 vCPUs (AMD EPYC).", "r²SCAN+U single point (40 atoms, 3×3×3 k-mesh, spin-polarised): 88 s on 4 vCPUs (AMD EPYC).", "r²SCAN+U search for the lowest filling of the orbitals, 3 runs (40 atoms, 2×2×2 k-mesh, spin-polarised, light settings): 51 s to 28 min each on 4 vCPUs (AMD EPYC), summing to 34 min.", "r²SCAN+U single point, 4 runs (40 atoms): from 22 s (45 k-points, light settings) to 89 s (3×3×3 k-mesh, spin-polarised) on 4 vCPUs (AMD EPYC), summing to 4.0 min.", "r²SCAN+U single point, 92 runs (spin-polarised): from 14 s to 3.6 min (both of those: 40 atoms, 45 k-points, light settings) on 16 vCPUs, summing to 58 min.", "r²SCAN+U relaxation, 7 runs (40 atoms, spin-polarised): from 33 s (96 k-points, 2 steps) to 2.1 min (45 k-points, 7 steps) on 16 vCPUs (AMD EPYC), summing to 8.7 min.", "r²SCAN+U single point with band energies, 2 runs (40 atoms, 96 k-points, spin-polarised): 88 s (bands at 32 k-points) and 2.0 min (bands at 80 k-points) on 16 vCPUs (AMD EPYC).", "Together these used 21 vCPU-hours."]}}